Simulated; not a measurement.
{"material": "amorphous SiO₂/largely crystalline HfO₂ with an oxide layer of 50% La and 50% Sc", "family": "dipole layers between amorphous silica and largely crystalline hafnia", "design": {"dopant": "La", "codopant": "Sc", "share": 50}, "added_cations_1e14_per_cm2": {"La": 3.63, "Sc": 3.63}, "method": "Learned potentials made this structure. NEP89 quenched the two films, and PET-MAD relaxed them, and then, with every mass set to 25 u, melted the middle of the stack at 5000 K, held it at 3200 K for 4.5 ps, cooled it to 1400 K in 9 ps and then to 100 K, and relaxed it. r²SCAN at 500 eV (PAW, Γ point, dipole correction) then relaxed it for up to 12 steps, towards 0.12 eV/Å. Atoms tagged 0 stayed where the potentials put them, and those tagged 2 moved as one body. The undoped stacks' and crystalline oxides' values were calculated beforehand in the DFT code, with the same PAW files. A threshold shift is the vacuum step of a blank, which is the same stack with a layer of HfO₂, less this stack's.", "check_against_measurements": "This method missed its check: for six elements, differences between mean shifts were 0.32 V off, where 0.25 was allowed and predicting no change gives 0.44. That supports a large change's direction, and not its size. The other quantities are unchecked. Measured with Sc alone, in other stacks: −0.05 V for a whole film of its oxide, with fixed charge taken out (Adachi et al., ECS Transactions 11(4), 157, 2007).", "limits": "There is no silicon channel, gate metal or fixed charge, and the layer was put at the interface by hand. The potentials have no explicit long-range electrostatics. PET-MAD's energies favour large dipoles more than r²SCAN's do, so it probably exaggerates differences between layers. The slab's free faces can set its gap. The melt's height is fixed by an assumed volume for each oxide, which the added thickness mostly repeats.", "note": "This is one small glass. Its step scatters from glass to glass by 0.6 to 1.2 V, depending on the layer, so only the mean of many is a prediction. A state's shares are as the DFT code divides it among the atoms, and another division would give other shares.", "zero_of_the_shifts": "The blank only adds HfO₂ to HfO₂, which should shift nothing, yet its vacuum step lies 0.26 ± 0.05 V from that of the stack with no layer, for an unknown cause. So the zero of these shifts is unsure by about that much, and those from the blank were mostly more negative than the measured ones.", "threshold_shift_of_all_cells_V": {"mean": -0.437, "standard_error": 0.065, "cells": 128, "mean_from_the_stack_with_no_layer": -0.172}, "r2SCAN": {"vacuum_step_hafnia_less_silica_eV": -1.522, "slab_gap_eV": 4.308, "highest_filled_state_shares": {"Si": 0.02, "O": 0.94, "Hf": 0.0, "Sc": 0.0, "La": 0.03}, "lowest_empty_state_shares": {"Si": 0.0, "O": 0.4, "Hf": 0.6, "Sc": 0.0, "La": 0.0}, "threshold_shift_V": -0.078, "largest_force_left_eV_per_angstrom": 0.108, "dopants": {"La": {"effective_coordination_number": 5.05, "oxygen_bond_angstrom": 2.438, "share_of_its_oxygens_on_Si": 0.82, "share_of_its_oxygens_on_Hf": 0.23}, "Sc": {"effective_coordination_number": 5.73, "oxygen_bond_angstrom": 2.128, "share_of_its_oxygens_on_Si": 0.38, "share_of_its_oxygens_on_Hf": 0.67}}, "Si_O_Si_bridges": 39, "oxygens_on_one_Si": 18, "O_O_bonds": 0}, "structure_from_the_learned_potentials": {"cell_angstrom": [10.5, 10.5, 29.0], "elements": "Si Si Si Si O Si O O O O O O O O Si O Si O O O O Si Si O Si O Si Si O Si O Si O O Si O O Si Si O Si O O O Si O Si O O O O O O O O Si O O O Si O O O O O O Si O O O Si O O O O Hf Hf Hf O O Hf O Hf O Hf O O Hf O O Hf Hf O O Hf Hf O O Hf Hf O O O O Hf O O Hf O Hf O O Hf O O O O O O O Hf O O O O Hf Hf O O O O O Hf Hf O O O O O O O O Hf Hf O O O Sc Sc O O O Sc O O La O La La O La Sc O O", "tags": "10110101010010101001100110010000001010010001110011011111001011010101111012222222211112211112212111111122111221212121221211121121221112221212222211111111111111111111", "positions_angstrom": [[5.505, 1.24, 10.722], [0.029, 0.477, 6.144], [4.306, 3.824, 15.27], [1.329, 1.164, 9.761], [0.359, 4.674, 5.505], [8.506, 1.567, 10.596], [9.82, 3.483, 7.527], [6.684, 9.249, 16.438], [0.684, 6.24, 7.715], [6.986, 1.487, 11.3], [0.181, 1.954, 5.493], [3.672, 9.9, 7.796], [8.104, 5.07, 13.228], [10.15, 7.222, 5.516], [4.387, 3.922, 9.421], [7.643, 7.976, 5.594], [10.286, 6.309, 9.078], [6.54, 6.491, 7.392], [8.519, 3.264, 5.224], [5.486, 0.174, 9.487], [8.046, 7.218, 14.914], [5.299, 6.483, 8.404], [2.772, 0.63, 7.195], [3.867, 5.274, 15.997], [5.852, 10.183, 15.35], [7.267, 3.893, 7.446], [9.726, 9.904, 8.665], [1.431, 4.021, 10.599], [4.418, 3.445, 7.896], [9.18, 8.419, 6.021], [9.658, 9.838, 5.345], [4.358, 3.107, 6.325], [4.987, 6.878, 5.313], [2.139, 1.494, 8.423], [9.965, 4.413, 15.503], [1.559, 10.446, 6.353], [4.588, 0.55, 11.888], [0.732, 6.16, 6.085], [6.57, 6.749, 5.804], [5.267, 8.009, 8.979], [3.713, 6.039, 5.976], [9.44, 8.628, 7.64], [3.912, 6.239, 7.58], [4.953, 2.711, 10.333], [4.512, 9.424, 9.09], [1.549, 4.09, 12.189], [8.556, 4.02, 8.401], [9.779, 0.637, 7.589], [5.593, 4.069, 14.377], [10.165, 5.87, 14.708], [2.232, 6.563, 5.583], [0.711, 2.623, 10.11], [5.296, 5.298, 9.524], [9.57, 7.345, 12.692], [8.401, 2.941, 9.643], [8.848, 6.375, 13.753], [7.074, 5.351, 5.153], [8.817, 5.601, 8.724], [9.395, 1.744, 11.933], [9.993, 3.36, 5.916], [10.368, 7.681, 9.888], [2.198, 0.923, 11.132], [3.708, 4.437, 5.628], [0.611, 10.22, 9.528], [3.584, 1.677, 6.236], [0.532, 5.302, 10.17], [7.146, 3.866, 5.822], [2.879, 4.227, 9.883], [3.446, 9.218, 10.303], [8.651, 0.138, 9.735], [3.226, 10.211, 11.564], [5.812, 2.971, 5.592], [4.309, 2.801, 19.612], [0.73, 6.569, 23.794], [7.733, 6.569, 23.787], [4.232, 10.45, 22.316], [5.982, 2.614, 23.417], [7.732, 10.452, 22.318], [5.982, 4.085, 22.024], [9.484, 6.614, 21.831], [9.481, 2.614, 23.423], [5.434, 8.243, 18.789], [4.122, 9.593, 18.04], [9.582, 3.12, 18.142], [2.112, 6.579, 16.102], [5.983, 6.613, 21.831], [9.483, 4.085, 22.032], [4.039, 4.249, 18.207], [2.32, 2.939, 17.999], [7.5, 2.691, 19.373], [7.335, 9.235, 18.501], [7.733, 5.2, 22.314], [7.728, 3.762, 23.844], [0.772, 5.42, 20.214], [0.732, 5.202, 22.319], [0.658, 9.399, 18.471], [4.194, 5.73, 20.087], [7.59, 7.979, 20.124], [0.709, 4.189, 18.522], [2.415, 1.542, 19.684], [2.365, 0.333, 17.94], [9.264, 8.458, 18.226], [2.479, 1.365, 21.834], [2.481, 9.338, 22.033], [9.41, 1.631, 19.575], [0.862, 0.149, 20.168], [4.102, 0.215, 20.112], [0.73, 10.452, 22.319], [5.984, 1.362, 21.834], [6.124, 6.526, 19.628], [2.478, 6.616, 21.836], [0.728, 2.693, 19.978], [4.232, 5.201, 22.315], [5.9, 0.276, 18.268], [4.234, 6.567, 23.789], [7.368, 6.971, 17.676], [9.481, 9.336, 22.028], [4.233, 3.76, 23.842], [2.678, 8.534, 18.953], [5.983, 9.334, 22.027], [5.941, 1.531, 19.772], [7.727, 0.188, 20.116], [7.809, 5.396, 20.136], [0.731, 1.32, 23.794], [9.758, 0.369, 18.143], [9.315, 6.965, 19.796], [2.482, 2.614, 23.419], [5.174, 9.016, 14.385], [7.73, 9.011, 23.844], [0.729, 9.012, 23.845], [0.549, 7.97, 19.962], [4.375, 0.099, 16.13], [2.306, 6.824, 19.821], [2.481, 7.864, 23.421], [4.233, 9.009, 23.843], [0.732, 3.762, 23.847], [8.499, 4.632, 16.196], [7.732, 1.319, 23.793], [5.899, 4.998, 18.19], [4.231, 1.318, 23.788], [2.482, 4.087, 22.03], [9.481, 1.365, 21.837], [5.982, 7.863, 23.417], [9.481, 7.863, 23.417], [0.753, 7.834, 16.875], [2.531, 9.338, 12.682], [9.927, 3.082, 14.603], [3.112, 9.215, 14.687], [7.976, 4.38, 18.198], [1.978, 0.463, 14.914], [4.599, 2.962, 16.673], [2.188, 7.332, 14.307], [2.917, 1.583, 16.266], [0.825, 4.62, 16.402], [2.425, 5.633, 18.172], [5.884, 6.97, 15.797], [3.579, 8.055, 16.499], [1.066, 7.25, 11.982], [1.088, 2.086, 13.301], [9.688, 5.731, 18.236], [7.542, 2.862, 13.697], [9.205, 7.029, 16.669], [6.614, 0.93, 14.729], [3.013, 3.002, 14.705]]}, "structure_after_r2SCAN": {"cell_angstrom": [10.5, 10.5, 29.0], "elements": "Si Si Si Si O Si O O O O O O O O Si O Si O O O O Si Si O Si O Si Si O Si O Si O O Si O O Si Si O Si O O O Si O Si O O O O O O O O Si O O O Si O O O O O O Si O O O Si O O O O Hf Hf Hf O O Hf O Hf O Hf O O Hf O O Hf Hf O O Hf Hf O O Hf Hf O O O O Hf O O Hf O Hf O O Hf O O O O O O O Hf O O O O Hf Hf O O O O O Hf Hf O O O O O O O O Hf Hf O O O Sc Sc O O O Sc O O La O La La O La Sc O O", "tags": "10110101010010101001100110010000001010010001110011011111001011010101111012222222211112211112212111111122111221212121221211121121221112221212222211111111111111111111", "positions_angstrom": [[5.446, 1.214, 10.721], [0.029, 0.477, 6.144], [3.846, 3.629, 15.284], [1.303, 1.196, 9.754], [0.359, 4.674, 5.505], [8.435, 1.502, 10.524], [9.82, 3.483, 7.527], [6.209, 8.998, 16.395], [0.684, 6.24, 7.715], [6.939, 1.445, 11.293], [0.181, 1.954, 5.493], [3.672, 9.9, 7.796], [7.666, 4.864, 13.127], [10.15, 7.222, 5.516], [4.375, 3.922, 9.426], [7.643, 7.976, 5.594], [10.27, 6.32, 9.056], [6.54, 6.491, 7.392], [8.519, 3.264, 5.224], [5.463, 0.167, 9.482], [7.561, 6.985, 14.815], [5.299, 6.483, 8.404], [2.772, 0.63, 7.195], [3.314, 5.056, 15.968], [5.378, 9.96, 15.333], [7.267, 3.893, 7.446], [9.726, 9.904, 8.665], [1.41, 4.041, 10.606], [4.418, 3.445, 7.896], [9.18, 8.419, 6.021], [9.658, 9.838, 5.345], [4.358, 3.107, 6.325], [4.987, 6.878, 5.313], [2.139, 1.494, 8.423], [9.477, 4.173, 15.43], [1.559, 10.446, 6.353], [4.523, 0.517, 11.886], [0.732, 6.16, 6.085], [6.57, 6.749, 5.804], [5.253, 8.006, 8.987], [3.713, 6.039, 5.976], [9.44, 8.628, 7.64], [3.912, 6.239, 7.58], [4.923, 2.698, 10.342], [4.491, 9.416, 9.095], [1.404, 4.079, 12.196], [8.556, 4.02, 8.401], [9.779, 0.637, 7.589], [5.175, 4.0, 14.485], [9.674, 5.658, 14.689], [2.232, 6.563, 5.583], [0.694, 2.665, 10.062], [5.294, 5.291, 9.521], [9.161, 7.118, 12.618], [8.366, 2.908, 9.616], [8.407, 6.168, 13.661], [7.074, 5.351, 5.153], [8.817, 5.601, 8.724], [9.42, 1.558, 11.781], [9.993, 3.36, 5.916], [10.281, 7.695, 9.864], [2.155, 0.94, 11.132], [3.708, 4.437, 5.628], [0.58, 10.252, 9.542], [3.584, 1.677, 6.236], [0.532, 5.339, 10.156], [7.146, 3.866, 5.822], [2.876, 4.234, 9.927], [3.407, 9.229, 10.286], [8.563, 0.08, 9.659], [3.144, 10.187, 11.558], [5.812, 2.971, 5.592], [3.741, 2.481, 19.578], [0.156, 6.22, 23.723], [7.16, 6.219, 23.716], [3.659, 10.101, 22.245], [5.408, 2.265, 23.346], [7.159, 10.102, 22.247], [5.409, 3.736, 21.953], [8.911, 6.264, 21.76], [8.908, 2.265, 23.352], [4.865, 7.919, 18.728], [3.559, 9.289, 17.996], [9.017, 2.83, 18.084], [1.593, 6.371, 16.04], [5.41, 6.263, 21.76], [8.91, 3.736, 21.962], [3.473, 3.975, 18.212], [1.782, 2.662, 17.954], [6.933, 2.371, 19.286], [6.756, 8.924, 18.453], [7.159, 4.85, 22.243], [7.155, 3.413, 23.773], [0.193, 5.105, 20.145], [0.159, 4.852, 22.248], [0.1, 9.096, 18.41], [3.619, 5.396, 20.025], [7.02, 7.642, 20.056], [0.146, 3.891, 18.448], [1.854, 1.229, 19.625], [1.826, 0.048, 17.875], [8.692, 8.175, 18.184], [1.906, 1.016, 21.763], [1.908, 8.989, 21.962], [8.856, 1.32, 19.497], [0.292, -0.169, 20.109], [3.535, -0.11, 20.052], [0.157, 10.103, 22.249], [5.411, 1.013, 21.763], [5.557, 6.206, 19.564], [1.905, 6.267, 21.765], [0.168, 2.381, 19.903], [3.659, 4.851, 22.244], [5.331, -0.035, 18.225], [3.66, 6.218, 23.718], [6.803, 6.657, 17.561], [8.908, 8.987, 21.957], [3.66, 3.41, 23.771], [2.109, 8.232, 18.901], [5.41, 8.985, 21.956], [5.383, 1.226, 19.713], [7.174, -0.135, 20.046], [7.256, 5.071, 20.052], [0.158, 0.97, 23.723], [9.252, 0.1, 18.058], [8.751, 6.643, 19.732], [1.909, 2.264, 23.349], [4.726, 8.796, 14.349], [7.157, 8.661, 23.773], [0.156, 8.662, 23.774], [-0.021, 7.654, 19.898], [3.879, -0.154, 16.092], [1.722, 6.524, 19.762], [1.908, 7.515, 23.35], [3.659, 8.66, 23.772], [0.159, 3.413, 23.776], [7.974, 4.295, 16.073], [7.159, 0.97, 23.722], [5.347, 4.678, 18.164], [3.658, 0.968, 23.718], [1.909, 3.737, 21.96], [8.908, 1.016, 21.766], [5.409, 7.513, 23.346], [8.908, 7.514, 23.346], [0.201, 7.574, 16.819], [2.374, 9.298, 12.621], [9.484, 2.877, 14.485], [2.656, 9.061, 14.648], [7.406, 4.076, 18.097], [1.512, 0.273, 14.862], [4.098, 2.735, 16.666], [1.699, 7.21, 14.264], [2.425, 1.353, 16.227], [0.312, 4.344, 16.353], [1.856, 5.367, 18.113], [5.367, 6.719, 15.64], [3.048, 7.818, 16.449], [0.736, 7.195, 12.008], [0.763, 1.993, 13.192], [9.124, 5.444, 18.139], [7.062, 2.73, 13.8], [8.653, 6.795, 16.606], [6.11, 0.742, 14.752], [2.627, 2.772, 14.647]]}, "run_times": ["melt and quench of 2 cells with the learned potential PET-MAD, 64 runs (164 atoms): 2,180 to 5,998 s each on 4 vCPUs (AMD EPYC, Intel Xeon).", "r²SCAN relaxation, 128 runs (164 atoms): 141 to 934 s each on 16 vCPUs (AMD EPYC, Intel Xeon).", "HSE06 single point, 4 runs (164 atoms): 595 to 769 s each on 16 vCPUs (AMD EPYC, Intel Xeon)."]}